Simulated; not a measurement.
{"formula": "Ru2HfAl", "space_group": "P4/mmm", "property": "relaxed structure and formation energy", "method": {"name": "r²SCAN", "program": "dft", "known_error": "On alloys and other crystals with few anions or none in our tests, it missed measured formation enthalpies by 0.05 eV per atom and volumes by 1.5% on average. Its competing phases and elements may have used any of our builds. Put on one zero, their energies agreed within 0.13 meV per atom in nine of ten, but about one magnetic run in fifty ended in another state."}, "notes": ["A learned potential took the relaxation's first steps, and DFT finished it. No distortion of lower symmetry was looked for, except any that an order of spins or orbitals brings, so the crystal may be unstable against one.", "The values with spin–orbit coupling rest on a further run, with no atom moved. All the others leave it out.", "The hull is built from a list of measured and predicted phases of these elements, in the same method. Most of those were relaxed by a learned potential and then loosely by DFT, which in a few left the potential's cell as it was.", "In our tests the cohesive energies of 22 transition metals missed by 0.4 eV per atom on average, and a compound carries its elements' errors in proportion.", "The states at the Fermi level are averaged over about 0.1 eV.", "The formation energy is relative to hcp Ru, hcp Hf and fcc Al."], "caution": "Some of these results are doubtful; see the notes after them.", "structure": {"cell": {"a": 3.14, "c": 6.133}, "sites": [["Ru", "2g", 0, 0, 0.2648], ["Hf", "1c", 0.5, 0.5, 0], ["Al", "1d", 0.5, 0.5, 0.5]], "relaxed_in": "r²SCAN", "before_relaxation": {"source": "a calculated one from the Open Quantum Materials Database", "space_group": "P4/mmm", "cell": {"a": 3.161, "c": 6.162}, "sites": [["Ru", "2g", 0, 0, 0.2644], ["Hf", "1c", 0.5, 0.5, 0], ["Al", "1d", 0.5, 0.5, 0.5]]}}, "values": {"formation_energy_eV_per_atom": -0.792, "energy_above_hull_meV_per_atom": 13, "cohesive_energy_eV_per_atom": 6.43, "band_gap_eV": 0.0, "states_at_fermi_level_per_eV_per_atom": 0.47, "unenhanced_sommerfeld_coefficient_mJ_per_K2_per_mol_of_atoms": 1.11, "density_g_per_cm3": 11.19, "volume_Å3_per_atom": 15.12, "magnetic_order": "none", "formation_energy_with_spin_orbit_eV_per_atom": -0.796, "band_gap_with_spin_orbit_eV": 0.0, "states_at_fermi_level_with_spin_orbit_per_eV_per_atom": 0.48, "dimensions_of_bonding": 3, "is_polar": false, "nearest_neighbours_Å": {"Ru–Al": 2.65, "Ru–Hf": 2.75}, "neighbours": {"Ru": "4 Al at 2.65 Å, 4 Hf at 2.75 Å and 5 Ru (1 at 2.89 and 4 at 3.14 Å)", "Hf": "8 Ru at 2.75 Å, 2 Al at 3.07 Å and 4 Hf at 3.14 Å", "Al": "8 Ru at 2.65 Å and 2 Hf at 3.07 Å"}, "shortest_distances_of_other_pairs_Å": {"Al–Al": 3.14}, "lowest_mixture_of_other_formulas": [{"formula": "Hf3Ru4Al", "space_group": "R-3m", "share_of_atoms": 0.571, "formation_energy_eV_per_atom": -0.85, "structure_is_by_analogy": true}, {"formula": "HfRu6Al5", "space_group": "Immm", "share_of_atoms": 0.429, "formation_energy_eV_per_atom": -0.744, "structure_is_from": "Alexandria"}], "energy_above_that_mixture_meV_per_atom": 13}, "notes_on_the_results": {"notes": ["Another structure of this formula, one from the Materials Project in space group Fm-3m, is level with the crystal, and has nearly the same volume.", "No lower state came from starting with parallel spins."]}, "run_times": {"relaxation_and_ground_state": ["The learned potential PET-MAD, first guess at the structure, which DFT may not use (4 atoms): 16 s on 4 vCPUs (AMD EPYC).", "r²SCAN single point, 4 runs (4 atoms): from 6 s (150 k-points, spin-polarised) to 14 s (512 k-points, spin-polarised, light settings) on 4 vCPUs (Intel Xeon), summing to 37 s.", "r²SCAN relaxation (4 atoms, 576 k-points, 5 steps): 10 s on 4 vCPUs (Intel Xeon).", "r²SCAN relaxation (4 atoms, 3,388 k-points, 4 steps): 8 s on 16 vCPUs (AMD EPYC).", "r²SCAN single point with band energies (4 atoms, 810 k-points, bands at 325 k-points): 20 s on 4 vCPUs (Intel Xeon).", "r²SCAN single point with density of states (4 atoms, 2,250 k-points): 28 s on 4 vCPUs (Intel Xeon).", "r²SCAN+SOC single point with density of states (4 atoms, 2,250 k-points): 14 s on 16 vCPUs (AMD EPYC).", "Together these used 13 vCPU-minutes."]}}